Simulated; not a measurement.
{"formula": "CsCl", "space_group": "Pm-3m", "property": "a first look at the phonon spectrum and its stability", "method": {"name": "harmonic phonons in a learned potential, starting from the crystal as relaxed in r²SCAN+rVV10", "program": "the learned potential PET-MAD", "settings": {"potential": "PET-MAD"}, "run_in": "PET-MAD", "by_quantity": ["standard entropy: PET-MAD, harmonic, on a structure that the potential relaxed and DFT didn't, at 298 K", "heat capacity: PET-MAD, harmonic, at constant volume, on a structure that the potential relaxed and DFT didn't, at 298 K", "highest phonon at Γ without LO–TO splitting: PET-MAD, harmonic, on a structure that the potential relaxed and DFT didn't"], "in_general": "The potential, and not DFT, relaxes the crystal. Force constants come from moving each atom in a supercell. A potential has no electric fields or spins, so the LO–TO splitting is missing. In PET-MAD, 14 of 217 non-magnetic crystals known at room temperature have imaginary modes, and nine in ten of the stable ones' entropies lie within 8% of measured ones (CRC Handbook; Robie and Hemingway, 1995). The potential gives the forces, and no DFT is run. Our own scripts relax the crystal, and find the force constants and frequencies at the calculated wavevectors. phonopy interpolates, and the scripts sum over its modes."}, "notes": ["Harmonic phonons in the learned potential PET-MAD, which learned r²SCAN, from moving each atom in a supercell at least 23 Å across. The potential itself relaxed the crystal, to 35.52 Å³ per atom, and every value here is for that structure, which DFT didn't relax. The potential has no electric fields, so a polar insulator's LO–TO splitting is missing, and the top of its spectrum may be too low.", "Dispersion: every mode's frequency in cm⁻¹ along three lines from Γ, in the reciprocal axes of the conventional cell, up to the wave that doubles the primitive cell. A point with * is interpolated."], "structure": {"cell": {"a": 4.085}, "sites": [["Cs", "1a", 0, 0, 0], ["Cl", "1b", 0.5, 0.5, 0.5]], "relaxed_in": "r²SCAN+rVV10", "starting_structure": "a measured one from the Crystallography Open Database"}, "values": {"has_no_imaginary_phonon_by_a_learned_potential": true, "lowest_optical_phonon_at_Γ_(negative_if_imaginary)_by_a_learned_potential_in_cm⁻¹": 95, "highest_phonon_at_Γ_without_the_LO_shift_by_a_learned_potential_in_cm⁻¹": 95, "lowest_phonon_among_the_waves_that_double_the_cell_(negative_if_imaginary)_by_a_learned_potential_in_cm⁻¹": 54, "most_imaginary_phonon_(negative_or_0_if_there_is_none)_by_a_learned_potential_in_cm⁻¹": 0, "top_of_the_phonon_spectrum_by_a_learned_potential_in_cm⁻¹": 180, "mean_phonon_frequency_by_a_learned_potential_in_cm⁻¹": 98, "ratio_of_the_lowest_phonon_gap's_upper_edge_to_its_lower_(1_if_there_is_no_gap)_by_a_learned_potential": 1, "zero-point_energy_by_a_learned_potential_in_meV_per_atom": 18.3, "vibrational_entropy_at_298_K_by_a_learned_potential_in_J/(K·mol_of_atoms)": 45.8, "harmonic_heat_capacity_at_298_K_by_a_learned_potential_in_J/(K·mol_of_atoms)": 24.4}, "notes_on_the_results": {"notes": ["Stability: no mode is imaginary at the wavevectors that were calculated, and the interpolation finds none between them, though it can miss a weak instability to a uniform strain.", "At Γ the optical modes are at 95 (×3) cm⁻¹. The whole spectrum's top is 180 cm⁻¹.", "On the zone's boundary, where a wave doubles the cell, the lowest mode at each point is 54 cm⁻¹ at X, 62 cm⁻¹ at R and 63 cm⁻¹ at M. The softest has 100% of its kinetic energy on Cs, and moves the atoms mostly across the wavevector. Cs moves furthest.", "The spectrum has no gap wider than 6 cm⁻¹.", "The mean frequency is 98 cm⁻¹. By element it is 67 for Cs and 130 for Cl. At 298 K the root-mean-square displacement along one axis is 0.124 Å for Cs and 0.124 Å for Cl.", "The zero-point energy is 18.3 meV per atom, and the vibrational free energy, with it, is −63 meV per atom at 298 K, −236 at 600 K and −526 at 1000 K. At 298 K the entropy is 45.8 and the heat capacity at constant volume 24.4 J/(K·mol of atoms), which is 98% of 3R. These leave out anharmonicity, thermal expansion and any part of the electrons or spins.", "Along (ζ, 0, 0), ζ = 0: 0 (×3), 95 (×3); ζ = 1/8*: 23 (×2), 36, 100 (×2), 135; ζ = 1/4: 41 (×2), 68, 105 (×2), 174; ζ = 3/8*: 50 (×2), 93, 110 (×2), 180; ζ = 1/2: 54 (×2), 102, 113 (×2), 179.", "Along (ζ, ζ, 0), ζ = 0: as above; ζ = 1/8*: 32, 32, 48, 103, 105, 154; ζ = 1/4: 52, 55, 79, 116, 117, 163; ζ = 3/8*: 61, 68, 82, 126, 130, 148; ζ = 1/2: 63, 72 (×2), 130, 134 (×2).", "Along (ζ, ζ, ζ), ζ = 0: as above; ζ = 1/8: 36 (×2), 59, 104 (×2), 168; ζ = 1/4: 56 (×2), 84, 117 (×2), 163; ζ = 3/8: 62 (×2), 71, 124 (×2), 134; ζ = 1/2: 62 (×3), 124 (×3)."]}, "run_times": {"this_calculation": ["The learned potential PET-MAD, relaxation, and finite-displacement phonons in a supercell (256 atoms, 12 displacements): 20 s on 4 vCPUs (AMD EPYC).", "phonopy, phonon spectrum and thermal properties from given force constants (2 atoms): 2 s on 4 vCPUs (AMD EPYC).", "phonopy, phonon dispersion from given force constants (2 atoms): 1 s on 4 vCPUs (AMD EPYC).", "Together these used 92 vCPU-seconds."]}}